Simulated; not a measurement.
{"formula": "BaAg6Sb2", "space_group": "P4/mmm", "property": "orbital make-up of the electronic states", "method": {"name": "r²SCAN, with Löwdin's projections of the states", "program": "our DFT code", "known_error": "In our tests on 61 crystals, our DFT code and VASP agreed within 0.05 eV on a centre and 1 point on a share nine times in ten, but another choice of orbitals often changes a share by 10 to 60% of itself, and typically moves a centre by 0.1 eV, or by 0.3 for an early metal's d and 0.7 for a metal's p."}, "notes": ["Our DFT code projects the states on free atoms' orbitals, made orthogonal by Löwdin's method, and our own script averages over energy, so counts and shares are approximate.", "A shell's centre is the mean energy of the middle 80% of its filled states, over all its element's atoms, and its marks are the means around their 10% and 90% points. Its count includes its share of the bonds, so a formally empty shell has one too.", "Energies are from the Fermi level, and states are counted down to −12 eV, or −17 for Ba 5p, Sb 5s and Sb 5p. A shell may have gaps between its marks, so its centre is a mean and needn't be a level. Weight in a distant band can pull a mark far out, and the centre too.", "Densities of states are of both spins, and are converged to about 5%, except beside narrow peaks and in dips. Those at the Fermi level are averaged over about 0.1 eV, so beside a steep edge they take in its tail.", "The rest of the states lies in shells that aren't named, such as most elements' outer s, or in no orbital, as between the atoms. Most metals' empty p shells aren't projected on, so their neighbours' counts and shares take in part of that weight.", "The empty d shell of Ba is projected on for the shares, and not for the counts.", "The d shell of Ba is wide enough to take in part of the neighbours' states, so its weight at the Fermi level can be too high.", "These states are calculated without spin–orbit coupling, which would split Ba 5p and Sb 5p."], "structure": {"cell": {"a": 4.692, "c": 9.617}, "sites": [["Ba", "1a", 0, 0, 0], ["Ag", "1b", 0, 0, 0.5], ["Ag", "1d", 0.5, 0.5, 0.5], ["Ag", "4i", 0, 0.5, 0.3319], ["Sb", "2h", 0.5, 0.5, 0.1725]], "relaxed_in": "r²SCAN", "starting_structure": "a calculated one, made by putting other elements into a structure from the Materials Project or the Crystallography Open Database and relaxing it with the learned potential PET-OMat"}, "values": {"filled_shells": {"Ba 5p": {"electrons_per_atom": 6.0, "centre_eV": -14.13, "lower_mark_eV": -14.2, "upper_mark_eV": -14.0}, "Ag 4d": {"electrons_per_atom": 9.9, "centre_eV": -4.78, "lower_mark_eV": -5.9, "upper_mark_eV": -3.6}, "Sb 5s": {"electrons_per_atom": 1.8, "centre_eV": -9.36, "lower_mark_eV": -10.4, "upper_mark_eV": -3.8}, "Sb 5p": {"electrons_per_atom": 4.2, "centre_eV": -2.63, "lower_mark_eV": -5.6, "upper_mark_eV": -0.6}}, "states_at_the_fermi_level_per_eV_per_atom": 0.24, "mean_states_per_eV_per_atom_in_ranges_from_the_fermi_level": {"−1.5 to 0 eV": 0.37, "−0.3 to 0 eV": 0.27, "0 to 0.3 eV": 0.22, "0 to 1.5 eV": 0.26}, "shares_at_the_fermi_level_percent": {"Sb 5p": 41, "Ag 4d": 11, "Ba 5d": 10, "Sb 5s": 2, "the rest": 36}, "states_at_the_fermi_level_per_eV_per_atom_of_its_element": {"Ba 5d": 0.21, "Ag 4d": 0.04, "Sb 5s": 0.025, "Sb 5p": 0.44}}, "ground_state": {"method": "r²SCAN", "program": "our DFT code", "energy_above_hull_meV_per_atom": 39, "magnetic_order": "none"}, "notes_on_the_results": {"notes": ["Within 1.5 eV of the Fermi level the density of states, per eV and atom and averaged over about 0.1 eV, is highest (0.49) at −1.20 eV. Within 1.5 eV of the Fermi level it is lowest (0.22) at +0.25 eV."]}, "run_times": {"this_property": ["Our DFT code, r²SCAN single point with density of states, 2 runs (9 atoms, 256 k-points, 1,372-point k-mesh for the density of states): 16 to 19 s each on 16 vCPUs (AMD EPYC).", "Of these, the runs added for the analysis of the shells (methods run: r²SCAN) used 4.3 vCPU-minutes.", "Of these, the runs added for the analysis of the Fermi level (methods run: r²SCAN) used 5.1 vCPU-minutes.", "A calculation may also rest on runs that weren't added for it."]}}